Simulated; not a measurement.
{"formula": "SrLaNi2P2", "space_group": "P-3m1", "property": "orbital make-up of the electronic states", "method": {"name": "r²SCAN, with Löwdin's projections of the states", "program": "our DFT code", "known_error": "In our tests on 61 crystals, our DFT code and VASP agreed within 0.05 eV on a centre and 1 point on a share nine times in ten, but another choice of orbitals often changes a share by 10 to 60% of itself, and typically moves a centre by 0.1 eV, or by 0.3 for an early metal's d and 0.7 for a metal's p."}, "notes": ["Our DFT code projects the states on free atoms' orbitals, made orthogonal by Löwdin's method, and our own script averages over energy, so counts and shares are approximate.", "A shell's centre is the mean energy of the middle 80% of its filled states, over all its element's atoms, and its marks are the means around their 10% and 90% points. Its count includes its share of the bonds, so a formally empty shell has one too.", "Energies are from the Fermi level, and states are counted down to −12 eV, or −17 for La 5d and P 3p. A shell may have gaps between its marks, so its centre is a mean and needn't be a level. Weight in a distant band can pull a mark far out, and the centre too.", "Densities of states are of both spins, and are converged to about 5%, except beside narrow peaks and in dips. Those at the Fermi level are averaged over about 0.1 eV, so beside a steep edge they take in its tail.", "The rest of the states lies in shells that aren't named, such as most elements' outer s, or in no orbital, as between the atoms. Most metals' empty p shells aren't projected on, so their neighbours' counts and shares take in part of that weight.", "The empty d shell of Sr is projected on for the shares, and not for the counts.", "The d shells of Sr and La are wide enough to take in part of the neighbours' states, so their weight in the filled states and at the Fermi level can be too high.", "The f shell of La is empty in the free atom, so its count is mixed in from other states, and its weight in the filled states and at the Fermi level depends much on the projection."], "values": {"filled_shells": {"La 5d": {"electrons_per_atom": 2.2, "centre_eV": null, "lower_mark_eV": null, "upper_mark_eV": -0.6}, "La 4f": {"electrons_per_atom": 0.2, "centre_eV": -1.81, "lower_mark_eV": -4.9, "upper_mark_eV": -0.4}, "Ni 3d": {"electrons_per_atom": 8.9, "centre_eV": -1.7, "lower_mark_eV": -3.4, "upper_mark_eV": -0.6}, "P 3p": {"electrons_per_atom": 4.2, "centre_eV": -3.28, "lower_mark_eV": -4.9, "upper_mark_eV": -0.7}}, "states_at_the_fermi_level_per_eV_per_atom": 0.33, "mean_states_per_eV_per_atom_in_ranges_from_the_fermi_level": {"−1.5 to 0 eV": 1.0, "−0.3 to 0 eV": 0.34, "0 to 0.3 eV": 0.39, "0 to 1.5 eV": 0.44}, "shares_at_the_fermi_level_percent": {"Ni 3d": 42, "P 3p": 23, "La 5d": 16, "Sr 4d": 8, "La 4f": 2, "the rest": 9}, "states_at_the_fermi_level_per_eV_per_atom_of_its_element": {"Sr 4d": 0.16, "La 5d": 0.32, "La 4f": 0.045, "Ni 3d": 0.41, "P 3p": 0.23}}, "structure": {"cell": {"a": 3.967, "c": 8.591}, "sites": [["Sr", "1a", 0, 0, 0], ["La", "1b", 0, 0, 0.5], ["Ni", "2d", "1/3", "2/3", 0.2613], ["P", "2d", "1/3", "2/3", 0.7441]], "relaxed_in": "r²SCAN", "starting_structure": "a calculated one from the Open Quantum Materials Database"}, "ground_state": {"method": "r²SCAN", "program": "our DFT code", "energy_above_hull_meV_per_atom": 16, "magnetic_order": "none"}, "notes_on_the_results": {"notes": ["Part of La 5d lies far down, among the s bands, which pull its lower mark down to −8.8 eV, and can pull its centre too, which comes out at −2.94 eV, so neither is given as a value.", "Within 1.5 eV of the Fermi level the density of states, per eV and atom and averaged over about 0.1 eV, is highest (2.14) at the lower end of that range. Within 1.5 eV of the Fermi level it is lowest (0.25) at +0.95 eV."]}, "run_times": {"this_property": ["Our DFT code, r²SCAN single point with density of states, 2 runs (6 atoms, 400 k-points, 2,888-point k-mesh for the density of states): 11 to 13 s each on 16 vCPUs (AMD EPYC).", "Of these, the runs added for the analysis of the shells (methods run: r²SCAN) used 3.5 vCPU-minutes.", "Of these, the runs added for the analysis of the Fermi level (methods run: r²SCAN) used 2.9 vCPU-minutes.", "A calculation may also rest on runs that weren't added for it."]}}